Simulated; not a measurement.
{"formula": "MgAu3In5", "space_group": "C2/c", "property": "Mössbauer parameters", "of": {"nucleus": "197Au"}, "method": {"name": "r²SCAN", "program": "dft", "known_error": "Those of linear gold(I) were 11 to 38% too small, and those of square-planar gold(III) up to 1.9 mm/s off, most of all where the measured one is near zero."}, "notes": ["Spin–orbit coupling is left out, which can move the gradients at and beside Au and In. In our tests it moved some heavy elements' by next to nothing, and Bi's in Bi₂Se₃ by over half.", "The line was fitted to shifts from −1.47 to +2.45 mm/s, so one outside that range may be further off."], "caution": "Some of these results are doubtful; see the notes after them.", "values": {"sites": {"Au1": {"isomer_shift_mm_per_s": null, "quadrupole_splitting_mm_per_s": 0.41, "Vzz_1e21_V_per_m2": 3.79, "asymmetry": 0.24, "Vzz_axis": "towards a neighbouring Mg"}, "Au2": {"isomer_shift_mm_per_s": null, "quadrupole_splitting_mm_per_s": 0.22}}}, "structure": {"cell": {"a": 14.586, "b": 6.522, "c": 9.229, "beta": 108.51}, "sites": [["Mg", "4e", 0, 0.2512, 0.25], ["Au", "4a", 0, 0, 0], ["Au", "8f", 0.1648, 0.4991, 0.3322], ["In", "4e", 0, 0.7515, 0.25], ["In", "8f", 0.1651, 0.2496, 0.5801], ["In", "8f", 0.1661, 0.2502, 0.0852]], "relaxed_in": "r²SCAN", "starting_structure": "a guess, made by putting other elements into another crystal's structure, and relaxing or resizing it with learned potentials"}, "ground_state": {"method": "r²SCAN", "program": "dft", "energy_above_hull_meV_per_atom": 0, "magnetic_order": "none"}, "notes_on_the_results": {"notes": ["The parameters are for atoms at rest. Velocities are for the γ ray of 77.3 keV. The splitting has the sign of eQVzz, for the ground level's tabulated quadrupole moment Q of +547 mb (Stone, IAEA, INDC(NDS)-0833, 2021). A site's number counts its element's sites in the structure's order.", "At Au1 the isomer shift comes out as +4.35 mm/s.", "At Au1, a coarser mesh of k-points changes the quadrupole splitting by 0.04 mm/s.", "At Au2 the isomer shift comes out as +4.20 mm/s.", "At Au2, a coarser mesh of k-points changes the quadrupole splitting by 0.09 mm/s.", "So its gradient, in 10²¹ V/m², isn't given as a value: Vzz = +2.09 along its bonds to In and Mg and η = 0.22.", "By Löwdin's projections in the DFT code, Au1's d orbitals hold 9.64 electrons, and dxy + dx²−y² − (dxz + dyz)/2 − dz² is −0.06, with z along the axis of Vzz; Au2's d orbitals hold 9.62 electrons, and dxy + dx²−y² − (dxz + dyz)/2 − dz² is −0.04, with z along the axis of Vzz. These counts move charge from anions to cations, so they compare only between sites with like neighbours, and to about 0.03 electron. A positive imbalance makes Vzz more positive, but uneven p orbitals, which aren't counted, often outweigh it.", "The isomer shift is against a source in Pt, from the density at the nucleus by a straight line that is fitted to the measured shifts of 12 sites. It misses those by nearly a fifth of their range, so the shift isn't given as a value."]}, "run_times": {"this_property": ["r²SCAN single point with electric field gradients (18 atoms, 480 k-points): 76 s on 16 vCPUs (Intel Xeon).", "r²SCAN single point with electric field gradients on a coarser k-mesh as a check (18 atoms, 240 k-points): 3.2 min on 4 vCPUs (Intel Xeon).", "r²SCAN single point (18 atoms, 240 k-points): 43 s on 16 vCPUs (AMD EPYC).", "Together these used 45 vCPU-minutes."]}}